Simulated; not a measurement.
{"property": "capture of carriers at a defect's level", "host": "germanium", "formula": "Ge", "space_group": "Fd-3m", "defect": "Ag on a site of Ge", "symbol": "Ag_Ge", "level": "(-2/-3)", "series": ["Capture at the levels of Ag_Ge in germanium", "Capture at the (-2/-3) level of Ag_Ge in germanium, alone and with a neighbouring defect", "Capture at the (-2/-3) level of defects on a site of Ge in germanium", "Capture at the (-2/-3) level of Ag on a group-IV site, in several hosts"], "method": "Every value is calculated by DFT, and not measured, in our plane-wave PAW DFT code. Each is under its method's name: the screened hybrid HSE06; DD-r²SCAN, which is r²SCAN with a share of 1/ε∞ = 0.065 of unscreened exact exchange; the middle-range hybrid HISS; or plain r²SCAN, whose gap is too narrow. The cell has 216 sites, on the measured lattice (at 298 K, doi:10.1107/S0021889875010965), with a shifted 2×2×2 k-mesh and smooth cutoffs centred on 360 eV (HSE06 and HISS) and 420 eV (DD-r²SCAN and r²SCAN). The defect's runs and the band edges take large frozen cores for Ge. Each charge's start came from a search of many sites, shapes and spins in r²SCAN and HSE06. HSE06 relaxed those starts. To find two states that a downhill path joins, one charge's structure is then given the other charge and relaxed. Each method relaxed both states at those spins, and followed each along the line through the minima, with closed shells kept unpolarised. Lower electronic states were searched for at both minima's structures, and not at the other points. The points take a looser SCF tolerance than the default, which moved a test's energy by under 0.2 meV. Where the carrier leaves its orbital on the defect, the difference of the two curves is extended as a straight line. Levels have Kumagai and Oba's correction (Phys. Rev. B 89, 195205), and count from that method's own band edges. Cross-sections follow Alkauskas, Yan and Van de Walle (Phys. Rev. B 90, 075202), on each method's anharmonic curves. All take HSE06's electron–phonon coupling with the bands within 26 meV of the edge, uncorrected for the cell's charge, and a point charge's Sommerfeld factor at HSE06's harmonic mean mass. That analysis is by our own code. There is no spin–orbit coupling, dispersion term, vibrational entropy or narrowing of the gap by vibrations.", "lab_check": {"result": "This kind missed most of the marks that were set before it was compared with measurements. Only its levels passed. The figures are HSE06's, mostly for Si, Ge and GaN, and no gate oxide or silicon nitride was checked.", "levels": "Passed in HSE06 and DD-r²SCAN, and missed in the other two. 55 of 57 were found, and missed by 0.13 eV on average (10% of the gap), and by up to 0.67. DD-r²SCAN's missed by 0.13, HISS's by 0.18 and r²SCAN's by 0.28. Differences within a host missed by 0.14 eV, which is 90% of their mean size, though those over 0.2 eV had the right sign in 93% of pairs. The only three in oxides (Ga₂O₃ and ZnO) were all about 0.4 eV too shallow (34 to 71% of their depth). HSE06's gaps of GaN and AlN are 8% too narrow, and the other hybrids' 5 to 16% too wide. Oxides' gaps may be further off.", "relaxation_energies": "Missed. 20 were too large by 0.17 eV on average (53% of the measured mean), as an offset and not a factor, and the other hybrids' were larger still. In GaN about 0.07 eV of that comes from how the measured ones are defined. Changes within a host were good to 28%, and those over 0.1 eV had the right sign in 96% of pairs. Ten phonon energies were 37% too low, largely as they leave out the ions beyond the cell.", "light": "Missed. All 16 energies were too low, by 0.45 eV on average (17%; DD-r²SCAN's missed by 12% and HISS's by 11%) and by up to 1.3 in ZnO, though changes over 0.2 eV within a host all had the right sign. Ten widths in GaN were within 11% on average, but their order was unreliable.", "cross_sections": "Missed badly. 30 of 44 got a value. The 16 that release under three times their relaxation energy were off by a median factor of 10, and by up to 10⁵. The other 14 were off by a median factor of about 6,000, and by up to 10¹⁰ or more, nearly all too low, as were all 7 at attractive centres.", "barriers": "Missed. The cross-sections' own had a value for only 11, which missed by 0.02 eV on average, or as much as their size. Of the 16 classical barriers on the curves, 8 were under 0.1 eV, and the rest were 0.12 to 2.3 eV. So a high barrier or a small cross-section here doesn't show that the real capture is slow."}, "known_error": "A random sample, of 69 levels of 25 defects, was repeated in HSE06 in a cell about twice as large, at one k-point. In gaps over 2 eV the levels moved by 0.3% of the gap on average, the relaxation energies by 1.5% of their mean and the barriers by 5% of theirs. In narrower gaps those were 1.3%, 7% and 27%, the last mostly in a few cases. Cross-sections typically moved under twofold, but at worst by over 10⁵ (in Ge). By the later, fuller set of those repeats, about one in nine distances between the minima, and one in seven Huang–Rhys factors, moved by 10% or more. Searching 26 crossings in all coordinates changed their barriers by about 20% of their mean, and lowered 5 by over 0.1 eV. In a small cell, VASP's HSE06 repeated 172 sums of the two relaxation energies to 0.3% of their mean in the wider gaps, and to 0.5% in the narrower. In one more it ended in another electronic state, and was 55% higher. A barrier that rests on an extended curve is rough. Searching 47 defects again, with three times the random moves, found a state that was over 0.1 eV lower at 5 of their 154 stable charges (3%), all in oxides.", "definitions": "Q is the mass-weighted distance along the straight line from the higher charge's minimum (x = 0) to the lower's (x = 1). A charge's relaxation energy is its energy at the other's structure above its own minimum. Its phonon energy is from the cell's curvature along Q about that minimum, and its Huang–Rhys factor counts the phonons in its relaxation. A barrier on the curves is the least classical energy at which the two states meet, with the carrier at its band's edge. Tunnelling or a crossing off the line can make a real activation energy far lower, and a repulsive centre's field adds to it. Marcus's is (released − λ)²/4λ, for the mean relaxation energy λ, where the two are within twofold. A capture is inverted if it releases more than the final charge's relaxation energy. Light's energies are vertical ones, between the level and that band's edge. They're given where they lie in the gap and both charges keep the carrier on the defect, and don't show that it glows. A width is at half height, for a Gaussian. It takes one vibration along the line for all those in the cell, and so is narrower than they would give wherever soft and stiff ones both take part. A cross-section is for direct capture by many phonons alone, into one final structure, and is the coefficient over √(3kT/m), with the density-of-states mass. It leaves out capture through excited or hydrogen-like states, other vibrations, Auger capture and light, so a real one can be far larger. The carrier is taken to be in its band, though many oxides trap holes by themselves. A host's atom between the sites, with an empty site beside it, has sometimes just swung aside by about 1 Å, with its bonds whole. A small v is a vacancy.", "notes_with_values_in_HSE06_unless_they_name_another_method": ["Some of these results are doubtful; see the notes after them."], "band_gap_eV": {"HSE06": 0.79, "DD-r²SCAN": 0.7, "HISS": 1.06, "r²SCAN": 0.45}, "level_above_valence_band_eV": {"HSE06": 0.77, "DD-r²SCAN": 0.75, "HISS": 0.91, "r²SCAN": 0.64}, "distance_between_the_minima_u½Å": {"HSE06": 2.53, "DD-r²SCAN": 2.27, "HISS": 2.47, "r²SCAN": 1.96}, "longest_move_of_an_atom_Å": {"HSE06": 0.09, "DD-r²SCAN": 0.08, "HISS": 0.09, "r²SCAN": 0.07}, "states": [{"charge": -2, "net_spin_μB": 1, "structure_in_HSE06": "One Ag lies on a 4-fold site of Ge, with 4 Ge at 2.44 Å.", "relaxation_energy_eV": {"HSE06": 0.09, "DD-r²SCAN": 0.07, "HISS": 0.11, "r²SCAN": 0.05}, "phonon_energy_meV": {"HSE06": 11, "DD-r²SCAN": 11, "HISS": 12, "r²SCAN": 11}, "Huang_Rhys_factor": {"HSE06": 8.0, "DD-r²SCAN": 6.5, "HISS": 8.6, "r²SCAN": 4.6}}, {"charge": -3, "net_spin_μB": 0, "structure_in_HSE06": "One Ag lies on a 4-fold site of Ge, with 4 Ge at 2.42 Å.", "relaxation_energy_eV": {"HSE06": 0.09, "DD-r²SCAN": 0.08, "HISS": 0.11, "r²SCAN": 0.06}, "phonon_energy_meV": {"HSE06": 11, "DD-r²SCAN": 11, "HISS": 12, "r²SCAN": 12}, "Huang_Rhys_factor": {"HSE06": 8.5, "DD-r²SCAN": 7.1, "HISS": 8.8, "r²SCAN": 5.3}}], "electron_capture": {"reaction": "Ag_Ge(-2) + e⁻ → Ag_Ge(-3)", "centre": "repulsive", "energy_released_eV": {"HSE06": 0.02, "DD-r²SCAN": -0.04, "HISS": 0.15, "r²SCAN": -0.2}, "barrier_rests_on_an_extended_curve_in": "r²SCAN", "barrier_on_the_curves_eV": {"HSE06": 0.01, "DD-r²SCAN": 0.05, "HISS": 0.01, "r²SCAN": 0.3}, "Marcus's_barrier_eV": {"HSE06": 0.01, "DD-r²SCAN": 0.05, "HISS": 0.0, "r²SCAN": 0.28}, "absorbed_light_that_frees_the_carrier_eV": {"HSE06": 0.11, "HISS": 0.26}, "doubts_on_the_cross_section": "The coupling is that of one of several orbitals of nearly the same energy, so the carrier's own may differ.", "direct_multiphonon_cross_section_at_300_K_cm²": {"HSE06": 4.7e-20, "HISS": 2.2e-19, "r²SCAN": 3.3e-24}, "its_range_among_the_hybrids_in_decades": 0.7, "in_HSE06": {"coupling_eV_per_u½Å": 0.0003, "coupling_taken_at": "Ag_Ge(-3)", "Sommerfeld_factor_at_300_K": 0.033, "coefficient_at_300_K_cm³_per_s": 1.2e-12, "cross_section_cm²": {"150 K": 1.6e-20, "450 K": 6.7e-20}, "its_activation_energy_near_300_K_eV": 0.03}}, "hole_capture": {"reaction": "Ag_Ge(-3) + h⁺ → Ag_Ge(-2)", "centre": "attractive", "energy_released_eV": {"HSE06": 0.77, "DD-r²SCAN": 0.75, "HISS": 0.91, "r²SCAN": 0.64}, "barrier_rests_on_an_extended_curve_in": "HSE06, DD-r²SCAN, HISS and r²SCAN", "barrier_on_the_curves_eV": {"HSE06": 1.52, "DD-r²SCAN": 1.85, "HISS": 1.64, "r²SCAN": 1.79}, "Marcus's_barrier_eV": {"HSE06": 1.27, "DD-r²SCAN": 1.44, "HISS": 1.55, "r²SCAN": 1.52}, "emitted_light_eV": {"HSE06": 0.68, "DD-r²SCAN": 0.67, "HISS": 0.81}, "its_width_at_0_K_eV": {"HSE06": 0.07, "DD-r²SCAN": 0.06, "HISS": 0.08}, "absorbed_light_that_frees_the_carrier_eV": {"HISS": 1.02}, "doubts_on_the_cross_section": "In HSE06 the capture releases over three times its relaxation energy, where one vibration gives far too little, and other routes usually take over. An attractive centre often captures much faster through its hydrogen-like states.", "direct_multiphonon_cross_section_at_300_K_cm²": {"HSE06": "under 1e-24", "DD-r²SCAN": "under 1e-24", "HISS": "under 1e-24", "r²SCAN": "under 1e-24"}, "in_HSE06": {"coupling_eV_per_u½Å": 0.016, "coupling_taken_at": "Ag_Ge(-2)", "Sommerfeld_factor_at_300_K": 8.8}}, "agreement_between_methods": {"the_level_lies": {"in the gap's upper half": "HSE06 and HISS", "outside the gap": "DD-r²SCAN and r²SCAN"}, "the_lower_barrier_on_the_curves_is": {"the electron's": "HSE06, DD-r²SCAN, HISS and r²SCAN"}, "the_electron's_capture_is": {"not inverted": "HSE06, DD-r²SCAN and r²SCAN", "inverted": "HISS"}, "the_hole's_capture_is": {"inverted": "HSE06, DD-r²SCAN, HISS and r²SCAN"}, "range_of_λ_among_the_hybrids_as_percent_of_its_mean": 31}, "atoms_in_HSE06": {"orbital_that_takes_the_carrier": "By Löwdin's projections at x = 0.5 and one k-point, which can make like atoms differ, it has 19% on Ge3 (mostly p), 9% on Ge4 (mostly p), 9% on Ge2 (mostly p) and 7% on Ag1 (mostly d), and 15% on the half of the atoms that is furthest from the defect.", "bonds_and_near_distances_that_change_most_Å_from_-2_to_-3": ["Ge4–Ag1 2.444 → 2.421", "Ge1–Ag1 2.444 → 2.421", "Ge2–Ag1 2.444 → 2.421", "Ge3–Ag1 2.444 → 2.421", "Ge6–Ge1 2.411 → 2.428", "Ge2–Ge5 2.411 → 2.428"], "columns": "atom | place at x = 0, in Å from the defect's middle | move to x = 1, in Å | moments at x = 0 and 1, in μB", "nearest_atoms": ["Ag1 | 0.00 0.00 0.00 | 0.00 0.00 0.00 | 0.15 0.00", "Ge1 | -1.45 1.45 -1.34 | 0.05 -0.05 -0.06 | 0.08 0.00", "Ge2 | -1.45 -1.45 1.34 | 0.05 0.05 0.06 | 0.08 0.00", "Ge3 | 1.45 -1.45 -1.34 | -0.05 0.05 -0.06 | 0.08 0.00", "Ge4 | 1.45 1.45 1.34 | -0.05 -0.05 0.06 | 0.08 0.00", "Ge5 | -2.88 -2.88 0.03 | 0.05 0.05 0.03 | 0.00 0.00", "Ge6 | -2.88 2.88 -0.03 | 0.05 -0.05 -0.03 | 0.00 0.00"]}, "curves_in_HSE06": {"columns": "x | Q in u½Å | the cell's energy in eV above its own minimum, of Ag_Ge(-2) | of Ag_Ge(-3). Brackets mark a point that the curve leaves out, as one charge's electrons are changing their state there or before it, and a dash one that wasn't obtained.", "points": ["-5.03 | -12.72 | 2.462 | –", "-3.70 | -9.36 | 1.400 | (1.836)", "-2.45 | -6.21 | 0.607 | (1.098)", "-1.23 | -3.12 | 0.149 | 0.463", "0.00 | 0.00 | 0.000 | 0.093", "0.25 | 0.63 | 0.006 | 0.052", "0.50 | 1.27 | 0.023 | 0.023", "0.75 | 1.90 | 0.051 | 0.006", "1.00 | 2.53 | 0.088 | 0.000", "2.23 | 5.64 | (0.238) | 0.139", "3.55 | 8.98 | – | 0.598", "4.91 | 12.42 | – | 1.399", "6.34 | 16.03 | – | 2.599"]}, "host_crystal": {"primitive_cell_Å": ["0.0000 2.8289 -2.8289", "-2.8285 -2.8288 0.0000", "0.0000 2.8289 2.8289"], "supercell_matrix": [[3, 6, 3], [3, 0, 3], [3, 0, -3]], "nearest_image_Å": 17, "means_over_directions_in_HSE06": {"optical_permittivity": 15.36, "static_permittivity": 15.4}, "masses_of_one_band_and_valley_in_HSE06": {"electron": {"density_of_states": 0.21, "harmonic_mean": 0.12}, "hole": {"density_of_states": 0.39, "harmonic_mean": 0.077}}}, "notes_on_the_results": {"notes_with_values_in_HSE06_unless_they_name_another_method": ["In DD-r²SCAN and r²SCAN the level lies outside the gap, so one of the two charges would give up its carrier to a band.", "In r²SCAN the carrier changes its orbital on the defect between the minima. The curves keep to one orbital, so barriers beyond that change are less sure."]}, "run_times": ["HSE06 relaxation and search for lower electronic states in our DFT code (216 atoms): 61 s on one H100.", "HSE06 relaxation and search for lower electronic states in our DFT code, 2 runs (216 atoms): 30 to 40 s each on one H200.", "HSE06 in our DFT code: both charges' relaxations, the points of both curves, and the searches for lower electronic states (216 atoms): 343 s on one H200.", "HSE06 relaxation of the perfect supercell, and band edges in the primitive cell, in our DFT code (216 atoms): 15 s on one H100.", "HSE06 electron–phonon couplings with the band edges in our DFT code (216 atoms): 242 s on one H200.", "DD-r²SCAN in our DFT code: both charges' relaxations, the points of both curves, and the searches for lower electronic states (216 atoms): 482 s on one H200.", "DD-r²SCAN relaxation of the perfect supercell, and band edges in the primitive cell, in our DFT code (216 atoms): 24 s on one H200.", "HISS in our DFT code: both charges' relaxations, the points of both curves, and the searches for lower electronic states (216 atoms): 406 s on one H200.", "HISS relaxation of the perfect supercell, and band edges in the primitive cell, in our DFT code (216 atoms): 36 s on one H200.", "r²SCAN in our DFT code: both charges' relaxations, the points of both curves, and the searches for lower electronic states (216 atoms): 5,470 s on 32 vCPUs (AMD EPYC).", "r²SCAN relaxation of the perfect supercell, and band edges in the primitive cell, in our DFT code (216 atoms): 103 s on 32 vCPUs (AMD EPYC)."]}